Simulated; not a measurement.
{"formula": "Ba5Pd2Sn", "space_group": "I4/mcm", "property": "Bader charges", "method": {"name": "r²SCAN, with Bader's analysis of the density", "program": "our DFT code", "known_error": "In our tests on over 100 crystals, our DFT code's and VASP's mean charges of an element differed by 0.01 e in the median, and by about 0.3 e at most, in perchlorates, where our DFT code's match a calculation with all the electrons."}, "notes": ["A Bader charge is not an oxidation state: in a salt it's usually smaller, and in an alloy it also counts how the atoms share the space.", "Our own script averages the atoms' charges, and gives any maximum of the density on a bond between two like atoms of a non-metal or metalloid to those atoms.", "The values leave out spin–orbit coupling."], "caution": "Some of these results are doubtful; see the notes after them.", "structure": {"cell": {"a": 8.75, "c": 15.824}, "sites": [["Ba", "4c", 0, 0, 0], ["Ba", "16l", 0.1701, 0.6701, 0.1378], ["Pd", "8h", 0.3833, 0.8833, 0], ["Sn", "4a", 0, 0, 0.25]], "relaxed_in": "r²SCAN", "starting_structure": "a calculated one from the Alexandria database"}, "values": {"mean_charges_e": null}, "ground_state": {"method": "r²SCAN", "program": "our DFT code", "energy_above_hull_meV_per_atom": 21, "magnetic_order": "ferromagnetic", "kind_of_order_is_decided_in_this_method": false}, "notes_on_the_results": {"notes": ["A run for this analysis departs from the ground state's: a moment differs by 0.41 μB. So one of the two isn't converged, or they are in different states. For that reason its figures, which follow, don't count as the crystal's values.", "Bader charges, in e, as each element's mean: Ba +1.02, Pd −1.48 and Sn −2.14.", "The density has maxima away from the nuclei, whose 0.02 electrons per formula unit belong to no atom.", "The atoms' regions have mean volumes, in Å³, of: Ba 33.8, Pd 37.0 and Sn 59.7.", "The remaining notes are on the crystal's structure and ground state.", "The magnetic order is undecided, since a rougher run with opposed spins, which are slight within the atomic spheres, ended near or below parallel spins and wasn't followed up. DFT often gives a metal weak moments that the real one lacks, so this one's may not be real."]}, "run_times": {"this_property": ["Our DFT code, r²SCAN single point with Bader charges (16 atoms, 144 k-points, spin-polarised): 1.7 min on 16 vCPUs (AMD EPYC)."]}}